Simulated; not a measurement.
{"material": "amorphous SiO₂/largely crystalline HfO₂ with an oxide layer of 75% Be and 25% Ga", "family": "dipole layers between amorphous silica and largely crystalline hafnia", "design": {"dopant": "Ga", "codopant": "Be", "share": 75}, "added_cations_1e14_per_cm2": {"Be": 5.44, "Ga": 1.81}, "method": "Learned potentials made this structure. NEP89 quenched the two films, and PET-MAD relaxed them, and then, with every mass set to 25 u, melted the middle of the stack at 5000 K, held it at 3200 K for 4.5 ps, cooled it to 1400 K in 9 ps and then to 100 K, and relaxed it. r²SCAN at 500 eV (PAW, Γ point, dipole correction) then relaxed it for up to 12 steps, towards 0.12 eV/Å. Atoms tagged 0 stayed where the potentials put them, and those tagged 2 moved as one body. The undoped stacks' and crystalline oxides' values were calculated beforehand in the DFT code, with the same PAW files. A threshold shift is the vacuum step of a blank, which is the same stack with a layer of HfO₂, less this stack's.", "check_against_measurements": "This method missed its check: for six elements, differences between mean shifts were 0.32 V off, where 0.25 was allowed and predicting no change gives 0.44. That supports a large change's direction, and not its size. The other quantities are unchecked. No measured shift was compared for Be. No measured shift was compared for Ga.", "limits": "There is no silicon channel, gate metal or fixed charge, and the layer was put at the interface by hand. The potentials have no explicit long-range electrostatics. PET-MAD's energies favour large dipoles more than r²SCAN's do, so it probably exaggerates differences between layers. The slab's free faces can set its gap. The melt's height is fixed by an assumed volume for each oxide, which the added thickness mostly repeats.", "note": "This is one small glass. Its step scatters from glass to glass by 0.6 to 1.2 V, depending on the layer, so only the mean of many is a prediction. A state's shares are as the DFT code divides it among the atoms, and another division would give other shares.", "zero_of_the_shifts": "The blank only adds HfO₂ to HfO₂, which should shift nothing, yet its vacuum step lies 0.26 ± 0.05 V from that of the stack with no layer, for an unknown cause. So the zero of these shifts is unsure by about that much, and those from the blank were mostly more negative than the measured ones.", "threshold_shift_of_all_cells_V": {"mean": 0.144, "standard_error": 0.078, "cells": 127, "mean_from_the_stack_with_no_layer": 0.412}, "r2SCAN": {"vacuum_step_hafnia_less_silica_eV": -1.095, "slab_gap_eV": 4.178, "highest_filled_state_shares": {"Si": 0.0, "O": 0.95, "Hf": 0.05, "Be": 0.0, "Ga": 0.0}, "lowest_empty_state_shares": {"Si": 0.01, "O": 0.51, "Hf": 0.38, "Be": 0.03, "Ga": 0.06}, "threshold_shift_V": -0.297, "largest_force_left_eV_per_angstrom": 0.059, "dopants": {"Be": {"effective_coordination_number": 3.44, "oxygen_bond_angstrom": 1.597, "share_of_its_oxygens_on_Si": 0.37, "share_of_its_oxygens_on_Hf": 0.74}, "Ga": {"effective_coordination_number": 3.93, "oxygen_bond_angstrom": 1.865, "share_of_its_oxygens_on_Si": 0.38, "share_of_its_oxygens_on_Hf": 0.75}}, "Si_O_Si_bridges": 40, "oxygens_on_one_Si": 16, "O_O_bonds": 0}, "structure_from_the_learned_potentials": {"cell_angstrom": [10.5, 10.5, 28.0], "elements": "Si O O O O O O O O O Si Si O Si O O O O O Si O O Si Si Si O O Si O O O O O Si Si Si Si O O O Si O Si O O Si O Si O O O O O O O Si Si O O Si O Si Si O O Si O O O O O Si Hf Hf O Hf Hf O O O Hf O Hf O O O O O O O O O O O Hf Hf O O O O O O O O O O O Hf O O O Hf O Hf Hf O Hf O O Hf O Hf Hf O O Hf O O Hf O O Hf Hf O Hf O O O Hf O Hf O O Hf Be O O Be Be Be Be Ga Be O O Ga O O O O O", "tags": "01001000000011111010000110011010001111010101011010101011001001100001111011121212221222222221112211222112122112121211121212221112211121211112122111111111111111111", "positions_angstrom": [[1.001, 0.464, 6.335], [4.461, 9.298, 14.153], [0.733, 9.462, 5.709], [10.414, 1.648, 5.994], [0.792, 9.122, 10.057], [9.079, 9.995, 8.673], [3.467, 5.588, 7.548], [7.79, 6.24, 5.347], [2.524, 7.428, 5.722], [0.857, 7.606, 7.66], [3.625, 1.691, 6.799], [9.263, 5.832, 5.93], [7.724, 2.278, 10.185], [1.258, 7.684, 10.612], [6.698, 1.41, 12.494], [6.361, 3.912, 11.608], [7.284, 6.548, 11.592], [1.061, 4.887, 7.897], [3.333, 1.678, 14.931], [0.24, 6.236, 8.29], [2.949, 3.075, 7.286], [9.174, 3.035, 8.027], [0.988, 7.881, 6.058], [7.606, 4.97, 11.344], [2.407, 4.042, 11.395], [4.939, 6.402, 5.399], [7.831, 2.153, 5.969], [10.147, 0.726, 12.01], [0.368, 6.552, 9.861], [4.55, 7.909, 7.479], [4.324, 9.745, 10.032], [6.599, 3.22, 8.027], [0.977, 0.293, 7.941], [2.572, 4.368, 8.16], [6.415, 2.32, 11.168], [0.073, 10.348, 9.241], [3.344, 5.324, 13.798], [7.398, 8.995, 10.47], [10.41, 6.859, 5.338], [5.265, 8.207, 11.932], [3.802, 6.824, 6.514], [5.114, 1.761, 10.364], [9.294, 2.764, 6.403], [8.006, 4.808, 9.763], [5.089, 1.95, 6.131], [4.339, 8.254, 10.611], [2.877, 7.594, 10.503], [7.906, 3.385, 9.004], [2.781, 4.07, 9.769], [3.947, 0.714, 8.032], [9.416, 9.794, 12.22], [9.305, 6.053, 7.554], [10.484, 0.983, 10.436], [6.349, 5.993, 7.509], [3.407, 5.114, 12.178], [7.88, 1.725, 13.58], [7.565, 9.588, 9.003], [6.233, 4.165, 5.572], [3.523, 6.85, 14.307], [6.339, 5.727, 5.902], [6.504, 0.295, 8.777], [4.974, 0.529, 9.283], [3.466, 8.355, 14.96], [2.498, 0.951, 5.887], [7.126, 8.416, 7.984], [6.422, 2.822, 6.44], [9.533, 4.225, 5.678], [8.831, 4.655, 12.331], [5.449, 7.283, 9.777], [0.605, 2.495, 15.08], [0.91, 4.61, 11.585], [5.906, 7.376, 8.214], [9.587, 5.086, 17.131], [6.422, 4.509, 15.116], [9.256, 7.172, 13.468], [8.796, 7.073, 22.234], [5.175, 8.711, 18.076], [1.793, 8.327, 20.65], [3.526, 4.443, 18.964], [1.796, 0.352, 20.844], [3.545, 9.739, 21.133], [5.295, 8.327, 20.651], [8.176, 7.316, 15.405], [0.049, 5.923, 22.657], [3.545, 3.116, 22.604], [8.796, 5.6, 20.848], [0.046, 8.363, 22.606], [5.294, 3.076, 20.648], [7.042, 3.115, 22.604], [7.045, 8.365, 22.609], [3.547, 0.676, 22.658], [8.176, 0.656, 14.781], [1.151, 4.379, 16.868], [0.928, 7.403, 12.205], [3.546, 4.488, 21.133], [0.046, 9.738, 21.136], [10.341, 4.408, 19.025], [5.409, 3.59, 16.854], [0.046, 3.114, 22.602], [7.045, 0.676, 22.663], [1.796, 3.078, 20.648], [5.388, 6.747, 18.13], [7.292, 4.332, 19.051], [3.546, 5.925, 22.66], [8.938, 3.087, 17.404], [8.795, 8.327, 20.651], [5.298, 0.352, 20.844], [10.031, 1.561, 16.63], [3.878, 8.431, 16.531], [5.294, 5.602, 20.845], [0.554, 1.804, 18.359], [7.045, 9.738, 21.138], [7.072, 8.386, 13.872], [1.797, 7.072, 22.231], [4.362, 1.852, 16.509], [0.934, 0.405, 13.039], [0.065, 8.797, 13.432], [8.795, 0.351, 20.849], [7.422, 3.027, 14.412], [5.296, 1.823, 22.232], [8.759, 0.108, 17.293], [8.795, 1.823, 22.233], [5.295, 7.073, 22.234], [7.044, 5.926, 22.658], [1.056, 10.451, 16.655], [1.752, 3.498, 18.532], [6.959, 9.385, 19.025], [0.046, 0.675, 22.658], [1.797, 1.824, 22.231], [1.833, 8.732, 14.792], [9.357, 7.11, 17.47], [1.783, 0.116, 18.492], [7.044, 4.489, 21.133], [0.09, 9.592, 19.019], [0.047, 4.488, 21.132], [7.116, 6.021, 14.126], [5.618, 0.339, 16.814], [3.006, 1.852, 17.944], [8.784, 8.83, 18.416], [1.798, 5.602, 20.841], [10.445, 5.466, 13.058], [3.542, 8.366, 22.603], [8.795, 3.077, 20.649], [5.458, 4.862, 18.458], [8.678, 3.453, 19.048], [3.552, 9.71, 18.932], [2.459, 2.62, 12.181], [5.626, 8.726, 13.382], [0.921, 4.121, 15.322], [6.609, 7.811, 10.971], [0.803, 9.19, 15.854], [1.93, 1.86, 13.771], [7.591, 7.093, 13.04], [7.612, 5.513, 16.498], [4.528, 4.492, 14.508], [7.262, 10.366, 16.153], [9.891, 8.751, 15.359], [9.994, 5.101, 15.133], [9.258, 1.888, 12.715], [1.801, 4.831, 14.189], [7.167, 8.562, 16.651]]}, "structure_after_r2SCAN": {"cell_angstrom": [10.5, 10.5, 28.0], "elements": "Si O O O O O O O O O Si Si O Si O O O O O Si O O Si Si Si O O Si O O O O O Si Si Si Si O O O Si O Si O O Si O Si O O O O O O O Si Si O O Si O Si Si O O Si O O O O O Si Hf Hf O Hf Hf O O O Hf O Hf O O O O O O O O O O O Hf Hf O O O O O O O O O O O Hf O O O Hf O Hf Hf O Hf O O Hf O Hf Hf O O Hf O O Hf O O Hf Hf O Hf O O O Hf O Hf O O Hf Be O O Be Be Be Be Ga Be O O Ga O O O O O", "tags": "01001000000011111010000110011010001111010101011010101011001001100001111011121212221222222221112211222112122112121211121212221112211121211112122111111111111111111", "positions_angstrom": [[1.001, 0.464, 6.335], [4.41, 9.374, 14.057], [0.733, 9.462, 5.709], [10.414, 1.648, 5.994], [0.783, 9.15, 10.062], [9.079, 9.995, 8.673], [3.467, 5.588, 7.548], [7.79, 6.24, 5.347], [2.524, 7.428, 5.722], [0.857, 7.606, 7.66], [3.625, 1.691, 6.799], [9.263, 5.832, 5.93], [7.72, 2.288, 10.191], [1.239, 7.701, 10.587], [6.719, 1.459, 12.507], [6.328, 3.937, 11.57], [7.255, 6.573, 11.548], [1.061, 4.887, 7.897], [3.325, 1.73, 14.866], [0.24, 6.236, 8.29], [2.949, 3.075, 7.286], [9.174, 3.035, 8.027], [0.988, 7.881, 6.058], [7.573, 4.999, 11.308], [2.392, 4.074, 11.361], [4.939, 6.402, 5.399], [7.831, 2.153, 5.969], [10.145, 0.794, 11.962], [0.333, 6.572, 9.856], [4.55, 7.909, 7.479], [4.313, 9.737, 10.006], [6.599, 3.22, 8.027], [0.977, 0.293, 7.941], [2.572, 4.368, 8.16], [6.405, 2.337, 11.164], [0.068, 10.367, 9.232], [3.316, 5.394, 13.727], [7.381, 9.002, 10.467], [10.41, 6.859, 5.338], [5.228, 8.208, 11.905], [3.802, 6.824, 6.514], [5.11, 1.745, 10.377], [9.294, 2.764, 6.403], [7.986, 4.82, 9.735], [5.089, 1.95, 6.131], [4.31, 8.249, 10.583], [2.853, 7.592, 10.452], [7.906, 3.385, 9.004], [2.79, 4.079, 9.751], [3.947, 0.714, 8.032], [9.376, 9.885, 12.168], [9.305, 6.053, 7.554], [10.491, 1.034, 10.39], [6.349, 5.993, 7.509], [3.377, 5.175, 12.111], [7.925, 1.836, 13.543], [7.565, 9.588, 9.003], [6.233, 4.165, 5.572], [3.494, 6.924, 14.213], [6.339, 5.727, 5.902], [6.504, 0.295, 8.777], [4.973, 0.527, 9.281], [3.418, 8.426, 14.863], [2.498, 0.951, 5.887], [7.126, 8.416, 7.984], [6.422, 2.822, 6.44], [9.533, 4.225, 5.678], [8.8, 4.69, 12.286], [5.432, 7.279, 9.766], [0.594, 2.564, 15.004], [0.883, 4.613, 11.543], [5.906, 7.376, 8.214], [9.558, 5.152, 17.044], [6.392, 4.584, 15.041], [9.214, 7.216, 13.389], [8.739, 7.143, 22.105], [5.12, 8.787, 17.972], [1.735, 8.397, 20.521], [3.466, 4.515, 18.848], [1.738, 0.422, 20.715], [3.488, 9.809, 21.004], [5.238, 8.397, 20.523], [8.135, 7.38, 15.336], [-0.009, 5.993, 22.528], [3.488, 3.186, 22.476], [8.738, 5.67, 20.719], [-0.012, 8.433, 22.477], [5.236, 3.146, 20.519], [6.984, 3.185, 22.475], [6.987, 8.435, 22.48], [3.489, 0.746, 22.529], [8.245, 0.815, 14.79], [1.121, 4.476, 16.772], [0.914, 7.433, 12.175], [3.488, 4.558, 21.004], [-0.012, 9.808, 21.007], [10.294, 4.481, 18.912], [5.372, 3.663, 16.758], [-0.011, 3.185, 22.474], [6.987, 0.746, 22.534], [1.738, 3.148, 20.519], [5.341, 6.818, 18.006], [7.239, 4.401, 18.927], [3.489, 5.995, 22.532], [8.887, 3.143, 17.305], [8.737, 8.397, 20.523], [5.24, 0.422, 20.715], [9.955, 1.619, 16.504], [3.814, 8.501, 16.435], [5.237, 5.672, 20.716], [0.505, 1.869, 18.234], [6.988, 9.808, 21.009], [7.053, 8.482, 13.788], [1.74, 7.142, 22.103], [4.352, 1.918, 16.434], [0.923, 0.454, 12.984], [0.019, 8.848, 13.352], [8.737, 0.421, 20.72], [7.459, 3.148, 14.344], [5.239, 1.893, 22.103], [8.717, 0.165, 17.237], [8.738, 1.893, 22.104], [5.237, 7.143, 22.105], [6.986, 5.996, 22.529], [0.998, 10.522, 16.527], [1.705, 3.554, 18.41], [6.907, 9.456, 18.908], [-0.011, 0.746, 22.53], [1.739, 1.895, 22.102], [1.78, 8.779, 14.699], [9.326, 7.177, 17.354], [1.724, 0.189, 18.358], [6.986, 4.559, 21.004], [0.04, 9.656, 18.902], [-0.011, 4.558, 21.004], [7.033, 6.119, 14.06], [5.592, 0.393, 16.704], [2.964, 1.921, 17.833], [8.742, 8.883, 18.327], [1.741, 5.673, 20.713], [10.415, 5.508, 12.997], [3.484, 8.436, 22.474], [8.737, 3.147, 20.521], [5.392, 4.939, 18.357], [8.603, 3.512, 18.924], [3.506, 9.798, 18.815], [2.481, 2.655, 12.139], [5.598, 8.796, 13.323], [0.885, 4.189, 15.24], [6.57, 7.827, 10.947], [0.751, 9.253, 15.749], [1.923, 1.914, 13.718], [7.561, 7.161, 12.985], [7.582, 5.58, 16.41], [4.501, 4.561, 14.427], [7.25, 10.432, 16.075], [9.833, 8.829, 15.265], [9.959, 5.128, 15.036], [9.287, 1.983, 12.661], [1.782, 4.901, 14.128], [7.121, 8.629, 16.552]]}, "run_times": ["melt and quench of 2 cells with the learned potential PET-MAD, 64 runs (161 atoms): 1,880 to 5,848 s each on 4 vCPUs (AMD EPYC, Intel Xeon).", "r²SCAN relaxation, 127 runs (161 atoms): 128 to 845 s each on 16 vCPUs (AMD EPYC, Intel Xeon).", "HSE06 single point, 4 runs (161 atoms): 317 to 617 s each on 16 vCPUs (AMD EPYC)."]}